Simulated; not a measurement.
{"formula": "Ca2Sn", "space_group": "Pnma", "property": "point defect", "of": {"defect": "interstitial Ca"}, "method": {"name": "HSE06 supercell at one k-point, with the atoms held where r²SCAN left them after a search in PBEsol, and corrected for its size", "program": "VASP 6.6.1, with our DFT code for the band gap and the permittivities, and pydefect 0.10.1 for the correction"}, "notes": ["Charges from +2 to 0 were calculated, in a supercell of 48 atoms whose images lie 12.4 Å apart. There, at one mean-value k-point, away from Γ, VASP relaxed eight defect structures with PBEsol, and then, with r²SCAN, the best at each charge that the defect held. A relaxation stops, often at its first step in the second functional, once it is predicted to gain under 4 meV more in the first or 8 meV in the second, and that gain is counted. One that runs out of steps may have up to 50 meV left. The size correction (after Kumagai and Oba) uses a static permittivity of 22 to 26 by axis, from our DFT code's perturbation theory with r²SCAN. That functional gives this crystal a direct gap of only 0.31 eV, so the permittivity is a rough one, from a coarse k-mesh that avoids the points of high symmetry.", "Only its likeliest places were calculated, so a lower one may have been missed. Only the nearest neighbours are listed, so longer bonds may be left out.", "A shallow level's depth isn't the hybrid's own, since the model takes its mass and permittivity from the study in r²SCAN."], "caution": "Some of these results are doubtful; see the notes after them.", "structure": {"cell": {"a": 7.926, "b": 5.067, "c": 9.532}, "sites": [["Ca", "4c", 0.0216, 0.25, 0.1839], ["Ca", "4c", 0.1574, 0.25, 0.5715], ["Sn", "4c", 0.2508, 0.25, 0.8921]], "relaxed_in": "r²SCAN", "starting_structure": "a calculated one from the Materials Project"}, "values": {"host_band_gap_eV": 0.39, "stable_charges": [2, 1, 0], "further_charges_may_be_stable": true, "transition_levels": [{"charges": "+2/+1", "above_valence_band_eV": 0.36, "below_conduction_band_eV": 0.03, "kind": "shallow donor"}, {"charges": "+1/0", "above_valence_band_eV": 0.39, "below_conduction_band_eV": 0.0, "kind": "shallow donor"}]}, "ground_state": {"method": "r²SCAN", "program": "our DFT code", "energy_above_hull_meV_per_atom": 0, "magnetic_order": "none"}, "notes_on_the_results": {"notes": ["VASP then ran HSE06 on two of the defect's structures and on the perfect cell, with the atoms held. Those are the states that were stable in r²SCAN or might become so, and the hybrid hasn't tested any other charge. The valence-band top is the perfect cell's highest level, moved by r²SCAN's step from its k-point to the true top, and the gap of 0.4 eV is HSE06's by our DFT code. These values leave out spin–orbit coupling, which hardly changes the ground state's gap.", "As the Fermi level rises through the gap, the defect's charge goes from +2 to +1, then 0. (+2/+1) is shallow: no deeper state of its electron was found, and a hydrogen-like model with a calculated band mass of 0.28 free-electron masses binds it by roughly 0.026 eV. (+1/0) is shallow: no deeper state of its electron was found, and a hydrogen-like model with a calculated band mass of 0.28 free-electron masses binds it by under 0.01 eV. No negative state was found to be stable in the gap.", "Counting from the valence-band top, the study from r²SCAN's energies, in the same gap, has (+2/+1) shallow, about 0.026 eV from the conduction-band bottom by a hydrogen-like model; (+1/0) shallow, under 0.01 eV from the conduction-band bottom by a hydrogen-like model.", "At a charge of +2, it has 4 Ca at 2.93 to 3.23 Å and 4 Sn at 2.97 to 3.22 Å, and one Ca atom has moved 0.8 Å away from it.", "In HSE06 some of the charge is in a band at a charge of +1, so that state is left out.", "No run was made at a negative charge, since the search stops where PBEsol shows no level of the defect's own for more electrons, so such a state isn't ruled out.", "These further numbers aren't settled. A state at a charge of +1 isn't counted, since some of the charge is in a band. If it is counted, then by HSE06's own states, at +2 and +1, (+2/+1) lies 0.04 eV below the conduction-band bottom. The energy of so spread an electron depends on the cell. At its one k-point, the perfect crystal's lowest empty level lies 0.34 eV above the conduction-band bottom, and the electron gains up to 0.09 eV by exchange with itself.", "The remaining notes are on the crystal's structure and ground state.", "In r²SCAN, a gap as narrow as this crystal's is often half the real one, or less."], "on_the_method": {"known_error": "This sort of defect wasn't checked systematically, but donors' levels deeper than 0.1 eV were 0.3 eV from measured ones on average, and anion vacancies' 0.5 eV."}}, "run_times": {"this_property": ["Our DFT code, r²SCAN single point (12 atoms, 45 k-points): 11 s on 4 vCPUs (AMD EPYC).", "Our DFT code, HSE06 single point with band energies (12 atoms, 54 k-points, bands at 3 k-points): 4.5 min on 16 vCPUs (AMD EPYC).", "Our DFT code, r²SCAN single point with band energies (12 atoms, 54 k-points, bands at 4 k-points): 12 s on 4 vCPUs (AMD EPYC).", "Our DFT code, r²SCAN DFPT permittivity and Born charges with their ground state (12 atoms, 45 k-points): 3.5 min on 16 vCPUs (AMD EPYC).", "Our DFT code, r²SCAN DFPT Γ-point phonons with their ground state (12 atoms, 45 k-points): 17 min on 16 vCPUs (AMD EPYC).", "pydefect, finite-size charge corrections, 8 runs: 2 to 3 s each on 4 vCPUs (AMD EPYC), summing to 18 s.", "Its runs, timed or not, include those on the perfect crystal, and the semilocal search for the defect's structures."]}}